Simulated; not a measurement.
{"formula": "CoRh6Ir", "space_group": "P4/mmm", "property": "relaxed structure and formation energy", "method": {"name": "r²SCAN", "program": "dft", "known_error": "On magnetic metals in our tests, it missed measured formation enthalpies by 0.08 eV per atom and volumes by 2% on average. Its competing phases and elements may have used any of our builds. Put on one zero, their energies agreed within 0.13 meV per atom in nine of ten, but about one magnetic run in fifty ended in another state."}, "notes": ["A learned potential took the relaxation's first steps, and DFT finished it. No distortion of lower symmetry was looked for, except any that an order of spins or orbitals brings, so the crystal may be unstable against one.", "The values with spin–orbit coupling rest on a further run, with no atom moved and the spins started along c. All the others leave it out.", "The hull is built from a list of measured and predicted phases of these elements, in the same method. Most of those were relaxed by a learned potential and then loosely by DFT, which in a few left the potential's cell as it was.", "In our tests the cohesive energies of 22 transition metals missed by 0.4 eV per atom on average, and a compound carries its elements' errors in proportion.", "The states at the Fermi level are averaged over about 0.1 eV.", "A label such as Rh1 counts that element's sites, in the structure's order.", "The formation energy is relative to ferromagnetic fcc Co (lower in r²SCAN than its usual form), fcc Rh and fcc Ir.", "Our list of phases has no other structure of this formula, so none was compared.", "r²SCAN puts the magnetic metals Cr, Fe and Co too low in energy beside many of their compounds, so one that has been made can seem unstable, most of all where that element is among its competing phases. In our tests, the formation energies of CoSb, Co₂P, Zr₂Co, HfCo₂, FeGe, FeSi and Cr₃Si lay about 0.1 to 0.2 eV per atom above measured ones, but those of Pt's alloys with Cr or Fe (CrPt₃, FePt, FePt₃ and Fe₃Pt) lay about as far below.", "A non-collinear magnetic order, of which none was calculated, may be lower.", "r²SCAN can give a metal moments that are too large, or that the real one lacks, and can choose the wrong order."], "values": {"formation_energy_eV_per_atom": 0.003, "energy_above_hull_meV_per_atom": 21, "cohesive_energy_eV_per_atom": 5.56, "band_gap_eV": 0.0, "states_at_fermi_level_per_eV_per_atom": 0.98, "unenhanced_sommerfeld_coefficient_mJ_per_K2_per_mol_of_atoms": 2.31, "density_g_per_cm3": 13.33, "volume_Å3_per_atom": 13.53, "magnetic_order": "antiferromagnetic", "kind_of_order_is_decided_in_this_method": true, "net_moment_μB_per_formula_unit": 0.0, "formation_energy_with_spin_orbit_eV_per_atom": -0.002, "band_gap_with_spin_orbit_eV": 0.0, "states_at_fermi_level_with_spin_orbit_per_eV_per_atom": 0.97, "dimensions_of_bonding": 3, "is_polar": false, "nearest_neighbours_Å": {"Rh–Rh": 2.66, "Co–Rh": 2.67, "Rh–Ir": 2.68}, "neighbours": {"Co": "12 Rh (8 at 2.67 and 4 at 2.68 Å) [cuboctahedron]", "Rh1": "8 Rh at 2.67 Å, 2 Co at 2.68 Å and 2 Ir at 2.68 Å [cuboctahedron]", "Rh2": "8 Rh (2 at 2.66, 4 at 2.67 and 2 at 2.69 Å), 2 Co at 2.67 Å and 2 Ir at 2.68 Å [cuboctahedron]", "Ir": "12 Rh at 2.68 Å [cuboctahedron]"}, "shortest_distances_of_other_pairs_Å": {"Co–Co": 3.77, "Ir–Ir": 3.77, "Co–Ir": 3.79}, "lowest_mixture_of_other_formulas": [{"formula": "Rh4Ir", "space_group": "I4/m", "share_of_atoms": 0.625, "formation_energy_eV_per_atom": -0.018, "structure_is_from": "Alexandria"}, {"formula": "Co7Rh6", "space_group": "R-3m", "share_of_atoms": 0.232, "formation_energy_eV_per_atom": -0.029, "structure_is_from": "our own calculations"}, {"formula": "Rh", "share_of_atoms": 0.143}], "energy_above_that_mixture_meV_per_atom": 21}, "structure": {"cell": {"a": 5.357, "c": 3.771}, "sites": [["Co", "1a", 0, 0, 0], ["Rh", "2f", 0, 0.5, 0], ["Rh", "4k", 0.2486, 0.2486, 0.5], ["Ir", "1c", 0.5, 0.5, 0]], "relaxed_in": "r²SCAN", "before_relaxation": {"source": "a calculated one from the Alexandria database", "space_group": "P4/mmm", "cell": {"a": 5.401, "c": 3.811}, "sites": [["Co", "1a", 0, 0, 0], ["Rh", "2f", 0, 0.5, 0], ["Rh", "4k", 0.2477, 0.2477, 0.5], ["Ir", "1c", 0.5, 0.5, 0]]}}, "run_times": {"relaxation_and_ground_state": ["The learned potential PET-OMat, first guess at the structure, which DFT may not use (8 atoms): 10 s on 4 vCPUs (AMD EPYC).", "r²SCAN single point, 7 runs: from 10 s (8 atoms, 72 k-points, spin-polarised) to 44 s (16 atoms, 216 k-points, spin-polarised, light settings) on 4 vCPUs (AMD EPYC), summing to 3.3 min.", "r²SCAN single point, 3 runs (16 atoms, spin-polarised): from 14 s (216 k-points, light settings) to 29 s (400 k-points) on 16 vCPUs (AMD EPYC), summing to 58 s.", "r²SCAN relaxation, 3 runs (spin-polarised): from 15 s (8 atoms, 350 k-points, 6 steps) to 27 s (16 atoms, 180 k-points, 4 steps) on 16 vCPUs (AMD EPYC), summing to 65 s.", "r²SCAN single point with band energies (16 atoms, 400 k-points, bands at 106 k-points, spin-polarised): 41 s on 16 vCPUs (AMD EPYC).", "r²SCAN single point with density of states (16 atoms, 108 k-points, 864-point k-mesh for the density of states, spin-polarised): 26 s on 16 vCPUs (AMD EPYC).", "r²SCAN+SOC single point with density of states (16 atoms, 108 k-points, 864-point k-mesh for the density of states): 85 s on 16 vCPUs (AMD EPYC).", "Together these used 87 vCPU-minutes."]}}